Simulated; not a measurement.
{"formula": "TiNi", "space_group": "Pm-3m", "property": "relaxed structure and ground state", "method": {"name": "optB88-vdW", "program": "VASP 6.6.1", "in_general": "The crystal is relaxed with density functional theory in VASP, a plane-wave PAW code, using optB88-vdW, a nonlocal van der Waals functional, with spin. DFT starts from a learned potential's guess (PET-MAD or PET-OMat) where that lies near the starting structure, and from the starting structure too where the guess goes far. A few collinear magnetic orders are tried wherever a moment survives, and the relaxation keeps the starting symmetry unless such an order lowers it. All this is at 0 K, for perfectly ordered crystals, without zero-point energy, spin–orbit coupling or a Hubbard U. VASP gives the energies, forces and stresses, and our own optimiser moves the atoms and the cell, with the stress corrected for the finite cutoff."}, "structure": {"cell": {"a": 3}, "sites": [["Ti", "1a", 0, 0, 0], ["Ni", "1b", 0.5, 0.5, 0.5]], "relaxed_in": "optB88-vdW", "starting_structure": "a calculated one from the Materials Project", "before_relaxation": {"space_group": "Pm-3m", "cell": {"a": 2.988}, "sites": [["Ti", "1a", 0, 0, 0], ["Ni", "1b", 0.5, 0.5, 0.5]]}}, "values": {"volume_Å3_per_atom": 13.5, "density_g_per_cm3": 6.55, "formation_energy_eV_per_atom": -0.385, "band_gap_eV": 0.0, "magnetic_order": "none"}, "notes_on_the_results": {"notes": ["Relaxed TiNi: space group Pm-3m, 2 atoms in the primitive cell, 13.50 Å³ per atom, 6.55 g/cm³", "Neighbours: Ti has 8 Ni at 2.60 Å and 6 Ti at 3.00 Å. Ni has 8 Ti at 2.60 Å and 6 Ni at 3.00 Å.", "Formation energy: −0.385 eV per atom, from hcp Ti (space group P6_3/mmc) and ferromagnetic fcc Ni (space group Fm-3m).", "Magnetism: no moments. No lower state came from starting with parallel or opposed spins.", "Band gap (optB88-vdW): none, so it is a metal. The density of states at the Fermi level, averaged over about 0.1 eV, is 1.41 per eV per atom."]}, "run_times": {"this_calculation": ["VASP, optB88-vdW single point, 13 runs (light settings): from 11 s (2 atoms, 1,458 k-points, spin-polarised) to 2.1 min (4 atoms, 1,024 k-points, spin-polarised) on 16 vCPUs, summing to 9.8 min.", "The learned potential PET-OMat, finite-difference Hessian to precondition DFT's relaxation, 2 runs (2 atoms): 7 to 9 s each on 4 vCPUs (AMD EPYC).", "VASP, optB88-vdW relaxation, 2 runs (2 atoms): 53 s (13×13×13 k-mesh, 2 steps) and 72 s (4,000 k-points, 3 steps) on 16 vCPUs (AMD EPYC).", "VASP, optB88-vdW single point with band energies (2 atoms, 1,458 k-points, bands at 146 k-points): 20 s on 16 vCPUs (AMD EPYC).", "Together these used 3.3 vCPU-hours."]}}